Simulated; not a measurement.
{"material": "amorphous Co₆₇P₁₈Ti₁₀B₅", "nominal_atomic_percent": {"B": 5.0, "Co": 67.0, "P": 18.0, "Ti": 10.0}, "how_its_cells_were_made": "The learned potential PET-OMat-S 1.0 cooled 4 melts of about 100 atoms (starting temperature 2600 to 2800 K) at 70 to 76 K/ps, with its pressure corrected to DFT's, to 45% of their starting temperature, and then to 300 K in a few ps. VASP, in r²SCAN at one k-point, with collinear spin from a ferromagnetic start, then relaxed each glass's atoms and volume at 0 K. So fast a quench leaves more disorder than a real glass has, and the composition may really crystallise or unmix.", "cell": "Number 3 of 4. One cell's values scatter about the glass's.", "atoms_in_the_cell": {"B": 5, "Co": 67, "P": 18, "Ti": 10}, "structure": {"method": "A learned potential's quench, relaxed in r²SCAN by VASP.", "cubic_cell_side_angstrom": 10.343, "positions_angstrom": {"B": [[6.96, 7.56, 8.28], [0.38, 7.87, 7.12], [9.73, 6.32, 7.18], [10.08, 2.8, 4.97], [8.82, 10.19, 7.66]], "Co": [[6.75, 5.84, 4.55], [7.9, 9.21, 9.17], [8.61, 8.14, 7.05], [2.3, 8.61, 7.81], [1.68, 0.75, 2.06], [4.13, 9.79, 5.99], [3.87, 4.99, 2.16], [4.16, 6.61, 0.03], [4.77, 7.05, 3.34], [4.81, 8.12, 8.35], [10.33, 8.96, 8.98], [1.47, 0.89, 8.26], [7.97, 2.98, 0.06], [3.12, 6.22, 8.28], [9.95, 4.29, 6.49], [5.64, 4.61, 6.25], [9.36, 1.19, 9.14], [5.74, 9.76, 9.86], [6.14, 0.63, 4.85], [4.54, 0.31, 1.45], [2.5, 6.38, 4.13], [5.41, 1.9, 10.2], [9.02, 4.32, 3.93], [10.03, 7.68, 5.12], [6.36, 9.5, 7.1], [0.97, 8.91, 1.11], [6.09, 3.79, 1.42], [7.64, 8.31, 4.66], [9.37, 1.71, 6.53], [3.28, 2.64, 8.96], [7.88, 5.62, 7.3], [3.43, 8.99, 10.29], [8.78, 6.87, 9.2], [7.52, 9.42, 1.31], [6.33, 7.16, 6.46], [2.07, 4.94, 0.15], [5.08, 8.34, 1.33], [7.05, 1.05, 8.2], [1.94, 8.66, 5.27], [0.2, 6.48, 0.72], [0.18, 9.77, 6.67], [1.1, 2.6, 10.15], [1.06, 4.5, 4.66], [3.02, 4.63, 5.96], [5.9, 9.49, 3.12], [8.26, 10.26, 5.74], [1.72, 4.29, 8.02], [10.17, 3.97, 1.46], [7.03, 7.36, 2.49], [0.29, 6.06, 3.04], [2.61, 7.12, 1.83], [6.82, 2.27, 6.21], [2.57, 0.92, 4.31], [6.58, 7.31, 10.24], [8.51, 1.87, 4.09], [0.82, 6.52, 8.59], [2.87, 0.78, 10.26], [3.16, 3.24, 3.97], [1.48, 2.48, 6.01], [5.9, 3.21, 8.36], [6.74, 1.4, 2.13], [4.46, 4.31, 10.11], [5.62, 5.83, 8.44], [0.82, 2.48, 3.29], [1.32, 6.25, 6.29], [8.27, 3.22, 7.97], [9.36, 8.38, 2.7]], "P": [[4.07, 4.32, 7.79], [7.48, 0.81, 0.02], [2.21, 0.3, 6.36], [4.55, 1.32, 3.42], [7.35, 4.9, 9.38], [8.65, 6.53, 3.77], [1.99, 7.47, 10.03], [5.7, 5.94, 1.52], [5.46, 8.46, 4.93], [0.26, 2.69, 8.01], [9.14, 8.22, 0.51], [8.09, 10.13, 3.38], [0.73, 0.35, 10.26], [7.82, 4.11, 5.73], [1.73, 4.48, 2.41], [4.44, 5.11, 4.38], [8.16, 3.2, 2.26], [1.11, 8.12, 3.27]], "Ti": [[8.24, 5.59, 1.35], [9.88, 4.64, 9.37], [6.09, 3.33, 3.8], [3.41, 2.67, 1.4], [3.36, 9.15, 3.23], [4.2, 0.39, 8.26], [4.25, 2.21, 6.06], [3.86, 7.08, 6.15], [9.47, 1.09, 1.63], [0.17, 0.11, 4.36]]}}, "density": {"method": "The volume that VASP's r²SCAN gave after the learned potential's quench.", "known_error": "Against 31 measured amorphous metals it was 3% high on average, and its root-mean-square error in a change was 9%.", "g_per_cm3": 7.56}}